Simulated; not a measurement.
{"formula": "Ba4Ti11O26", "space_group": "P1", "property": "band gap", "method": {"name": "HSE06, without phonons or spin–orbit coupling, but for the values that name the coupling", "program": "dft"}, "notes": ["Whether the gap is direct is left open, since the calculated cell is nearly 2 copies of a smaller one, whose bands it folds together."], "caution": "The crystal's structure or ground state is in some doubt; see the notes after the results.", "structure": {"cell": {"a": 7.789, "b": 7.837, "c": 9.935, "alpha": 76.2, "beta": 66.98, "gamma": 75.75}, "sites": [["Ba", "1a", 0, 0, 0], ["Ba", "1a", 0.209, 0.2, 0.4702], ["Ba", "1a", 0.4931, 0.9852, 0.9962], ["Ba", "1a", 0.7141, 0.2058, 0.4574], ["Ti", "1a", 0.1048, 0.3516, 0.1377], ["Ti", "1a", 0.1154, 0.8699, 0.3196], ["Ti", "1a", 0.236, 0.4556, 0.8053], ["Ti", "1a", 0.3656, 0.5852, 0.4659], ["Ti", "1a", 0.4566, 0.7777, 0.6848], ["Ti", "1a", 0.5772, 0.3563, 0.1315], ["Ti", "1a", 0.6135, 0.8746, 0.3278], ["Ti", "1a", 0.7197, 0.4558, 0.8031], ["Ti", "1a", 0.8381, 0.6148, 0.0128], ["Ti", "1a", 0.8631, 0.5858, 0.4669], ["Ti", "1a", 0.9629, 0.7726, 0.6771], ["O", "1a", 0.0705, 0.118, 0.2489], ["O", "1a", 0.0956, 0.5737, 0.9952], ["O", "1a", 0.0962, 0.6366, 0.4788], ["O", "1a", 0.2167, 0.2549, 0.9437], ["O", "1a", 0.2154, 0.8061, 0.1505], ["O", "1a", 0.2335, 0.7109, 0.6659], ["O", "1a", 0.3345, 0.379, 0.6189], ["O", "1a", 0.3398, 0.3243, 0.1497], ["O", "1a", 0.3536, 0.9089, 0.8194], ["O", "1a", 0.3615, 0.8374, 0.3512], ["O", "1a", 0.4626, 0.4457, 0.3235], ["O", "1a", 0.4698, 0.5142, 0.791], ["O", "1a", 0.4959, 0.9585, 0.5196], ["O", "1a", 0.6033, 0.6197, 0.4702], ["O", "1a", 0.6213, 0.1037, 0.2331], ["O", "1a", 0.6118, 0.5734, 0.9952], ["O", "1a", 0.7019, 0.2539, 0.9406], ["O", "1a", 0.7284, 0.7682, 0.1495], ["O", "1a", 0.7326, 0.7105, 0.6682], ["O", "1a", 0.8315, 0.3802, 0.1324], ["O", "1a", 0.8446, 0.3773, 0.6195], ["O", "1a", 0.8567, 0.8306, 0.3556], ["O", "1a", 0.8571, 0.8419, 0.8579], ["O", "1a", 0.9627, 0.5092, 0.8092], ["O", "1a", 0.9794, 0.4521, 0.3226], ["O", "1a", 0.9763, 0.9721, 0.5468]], "relaxed_in": "r²SCAN", "starting_structure": "a calculated one from the Materials Project"}, "values": {"band_gap_eV": 4.2, "gap_type": null, "least_direct_gap_eV": null, "band_gap_with_spin_orbit_eV": 4.2}, "ground_state": {"method": "r²SCAN", "program": "dft", "energy_above_hull_meV_per_atom": 23, "band_gap_eV": 3.03, "magnetic_order": "none"}, "notes_on_the_results": {"notes": ["Spin–orbit coupling doesn't change the gap in r²SCAN on this structure, and so is taken not to change HSE06's.", "The remaining notes are on the crystal's structure and ground state.", "Learned potentials relaxed some other structures of this formula and put them higher, and DFT didn't calculate them, so one may still be lower."], "on_the_method": {"known_error": "In our tests on 35 oxides of early transition metals to which it gave over 4 eV, HSE06's gap was always wider than the measured one, mostly an edge of absorption, by 1.0 eV on average."}}, "run_times": {"this_property": ["HSE06 single point with band energies (41 atoms, 12 k-points, bands at 8 k-points): 2.4 min on 16 vCPUs (AMD EPYC).", "r²SCAN+SOC single point with band energies (41 atoms, 18 k-points, with a search for the band edges over many further k-points): 4.2 min on 16 vCPUs (AMD EPYC).", "Together these used 1.8 vCPU-hours.", "Of these, the runs added for a study of the band edges with spin–orbit coupling (methods run: r²SCAN+SOC) used 68 vCPU-minutes.", "A calculation may also rest on runs that weren't added for it."]}}